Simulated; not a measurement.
{"formula": "Li4NiSbO6", "space_group": "C2", "property": "refractive index and optical absorption", "method": {"name": "r²SCAN+U by independent particles, moved to HSE06's gap, without excitons, local fields, phonons or spin–orbit coupling", "program": "dft", "known_error": "We have no test on magnets, and in our tests on 54 other crystals with direct gaps over 1.2 eV, it missed the refractive index measured below the gap by 3% on average."}, "notes": ["The onsets share the error of HSE06's gap. In our tests on 44 magnetic insulators of 3d metals, HSE06 missed the measured gap, mostly an edge of absorption, by 0.7 eV on average, and was usually too wide.", "The remaining notes are on the crystal's structure and ground state.", "In our tests on oxides, the gap in r²SCAN with a U missed measured ones by 0.5 eV on average, and was about as often too wide as too narrow.", "r²SCAN+U can choose the wrong magnetic order, or give one to a crystal that really has none."], "caution": "Some of these results are doubtful; see the notes after them.", "values": {"refractive_index_at_long_wavelengths": 2.02, "electronic_permittivity": 4.07, "refractive_index_at_589_nm": 2.15, "refractive_index_at_589_nm_by_polarisation": {"at 35° from c": 2.01, "at 17° from b": 2.09, "at 13° from a": 2.33}, "birefringence_at_long_wavelengths": 0.228, "birefringence_at_589_nm": 0.316, "abbe_number": null, "onset_of_direct_absorption_at_1_per_μm_eV": 2.39, "onset_above_band_gap_eV": 0.11, "onset_of_direct_absorption_at_10_per_μm_eV": 2.52, "direct_absorption_at_589_nm_per_μm": 0, "efficiency_of_an_ideal_solar_cell_0.5_μm_thick_by_direct_absorption_percent": 6.6}, "structure": {"cell": {"a": 5.033, "b": 8.891, "c": 5.063, "beta": 108.26}, "sites": [["Li", "2a", 0, 0, 0], ["Li", "2a", 0, 0.3152, 0], ["Li", "2a", 0, 0.6748, 0], ["Li", "2b", 0, 0.1618, 0.5], ["Ni", "2b", 0, 0.8306, 0.5], ["Sb", "2b", 0, 0.4989, 0.5], ["O", "4c", 0.2287, 0.6592, 0.7359], ["O", "4c", 0.2399, 0.8379, 0.2799], ["O", "4c", 0.2429, 0.4843, 0.2634]], "relaxed_in": "r²SCAN+U (U = 2.4 eV on Ni)", "starting_structure": "a calculated one from the Open Quantum Materials Database"}, "ground_state": {"method": "r²SCAN+U", "program": "dft", "energy_above_hull_meV_per_atom": 2, "magnetic_order": "antiferromagnetic", "kind_of_order_is_decided_in_this_method": false}, "notes_on_the_results": {"notes": ["Every transition is moved up by 1.46 eV, which makes the least direct gap 2.39 eV, as in HSE06. The band gap in HSE06 is 2.28 eV, and without phonons nothing is absorbed between the two.", "The transition across r²SCAN+U's least direct gap is weak: its Kane energy 2|p|²/m is 0.02 eV, as a mean over polarisations. No transition at that point up to 3.0 eV higher has a mean Kane energy of 1 eV.", "The polarisations' onsets lie close together: their spread, from where one reaches 1 per μm to where all do, is 0.05 eV.", "Up to 9 eV, the mean ε₂, smoothed by 0.1 eV, has 5 peaks, of which the lowest in energy and the most prominent are 0.82 at 2.5 eV, 3.4 at 3.6 eV, 2.6 at 5.1 eV and 2.4 at 7.5 eV.", "The mean index doesn't rise from 656 nm to 486, where it is 2.11 and 1.95, so it has no Abbe number.", "Sunlight (AM1.5G) offers 9.3 mA/cm² above the band gap of 2.28 eV, of which a film 500 nm thick on a mirror, with no reflection at its front, absorbs 3.7 by direct transitions. With only the radiative loss of a perfect absorber with that gap, a film's efficiency would be 6.6%. That is as uncertain as the absorption near the edge.", "The shift exceeds the gap that it corrects, so the strength of the absorption near the edge is uncertain. Where that absorption is strong, the index is uncertain too, even at long wavelengths. In a magnet one shift for all transitions is crude, and those within an ion's own shell, which colour many such crystals, are missing. If p, d or f levels of Sb form a band edge, spin–orbit coupling mixes them, which can brighten a weak or forbidden transition, though not one that parity forbids.", "The remaining notes are on the crystal's structure and ground state.", "The magnetic order is undecided, since the lowest states are too close to rank with confidence.", "The gap depends on the order: in r²SCAN+U and on the same k-points, another state, with a net moment of 1.0 μB per formula unit, has a gap that is 0.27 eV narrower."]}, "run_times": {"this_property": ["HSE06 single point with band energies (24 atoms, 32 k-points, bands at 6 k-points, spin-polarised): 87 s on 16 vCPUs (Intel Xeon).", "r²SCAN+U single point with independent-particle optics (24 atoms, 180 k-points, 90-point k-mesh for the optics, 147 bands, k·p interpolation between the k-points, spin-polarised): 2.4 min on 16 vCPUs (Intel Xeon).", "r²SCAN+U single point with independent-particle optics (24 atoms, 180 k-points, 1 k-point for the optics, 39 empty bands, spin-polarised): 83 s on 16 vCPUs (Intel Xeon).", "Together these used 84 vCPU-minutes."]}}